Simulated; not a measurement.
{"formula": "C6H13Cl2NO5", "space_group": "P2_1", "property": "relaxed structure and formation energy", "method": {"name": "r²SCAN+rVV10", "program": "dft", "known_error": "On molecular and organic crystals with hydrogen in our tests, none with a Hubbard U, it put 14 formation energies 0.1 eV per atom below their measured enthalpies, and made volumes 5% too small, on average. Its competing phases and elements may have used any of our builds. Put on one zero, their energies agreed within 0.13 meV per atom in nine of ten, but about one magnetic run in fifty ended in another state."}, "notes": ["The hull is built from a list of measured and predicted phases of these elements, in the same method. Most of those were relaxed by a learned potential and then loosely by DFT, which in a few left the potential's cell as it was.", "The formation energy leaves out zero-point energy, which matters with so much hydrogen, and in our tests those of compounds rich in N–H bonds lay 0.06 to 0.19 eV per atom below their measured enthalpies.", "The cohesive energy is relative to free atoms, and not to free molecules.", "An organic compound can lie far above the hull and still keep, since its bonds change only over high barriers.", "The groups are judged by their atoms' distances, and leave out bonds to metals.", "A label such as C1 counts that element's sites, in the structure's order.", "The formation energy is relative to graphite, H₂ molecules, O₂ molecules, N₂ molecules and Cl₂ molecules.", "Our list of phases has no other structure of this formula, so none was compared.", "In a crystal of molecules, the gap in r²SCAN+rVV10 was typically 35 to 45% narrower than by G₀W₀ in our tests."], "structure": {"cell": {"a": 8.519, "b": 6.073, "c": 9.594, "beta": 96.62}, "sites": [["C", "2a", 0.0879, 0, 0.3563], ["C", "2a", 0.193, 0.3649, 0.2833], ["C", "2a", 0.2273, 0.1599, 0.3742], ["C", "2a", 0.3002, 0.6917, 0.9305], ["C", "2a", 0.331, 0.8536, 0.8129], ["C", "2a", 0.3778, 0.0474, 0.3378], ["H", "2a", 0.0524, 0.9764, 0.244], ["H", "2a", 0.0788, 0.4351, 0.3011], ["H", "2a", 0.1057, 0.6786, 0.634], ["H", "2a", 0.1242, 0.8404, 0.4014], ["H", "2a", 0.1695, 0.3414, 0.5474], ["H", "2a", 0.1858, 0.3162, 0.1729], ["H", "2a", 0.2537, 0.0935, 0.5914], ["H", "2a", 0.3651, 0.3038, 0.544], ["H", "2a", 0.3557, 0.9789, 0.2316], ["H", "2a", 0.4017, 0.5, 0.2636], ["H", "2a", 0.3726, 0.7468, 0.4096], ["H", "2a", 0.3955, 0.694, 1.016], ["H", "2a", 0.4721, 0.1692, 0.3395], ["O", "2a", 0.0409, 0.5723, 0.5739], ["O", "2a", 0.2294, 0.8694, 0.7076], ["O", "2a", 0.3091, 0.5299, 0.3141], ["O", "2a", 0.4306, 0.8829, 0.4373], ["O", "2a", 0.4578, 0.9569, 0.8356], ["N", "2a", 0.255, 0.2292, 0.5248], ["Cl", "2a", 0.122, 0.765, 0.9997], ["Cl", "2a", 0.2915, 0.4156, 0.8651]], "relaxed_in": "r²SCAN+rVV10", "before_relaxation": {"source": "a measured one from the Crystallography Open Database", "space_group": "P2_1", "cell": {"a": 8.623, "b": 6.138, "c": 9.898, "beta": 97.03}, "sites": [["C", "2a", 0.0883, 0, 0.3577], ["C", "2a", 0.1911, 0.3621, 0.2892], ["C", "2a", 0.2265, 0.1583, 0.3756], ["C", "2a", 0.3062, 0.7149, 0.9263], ["C", "2a", 0.3325, 0.867, 0.8081], ["C", "2a", 0.3748, 0.0485, 0.3394], ["H", "2a", 0.0543, 0.9815, 0.2613], ["H", "2a", 0.0905, 0.4202, 0.3058], ["H", "2a", 0.0931, 0.6578, 0.6265], ["H", "2a", 0.1226, 0.8591, 0.3944], ["H", "2a", 0.1797, 0.317, 0.5403], ["H", "2a", 0.1841, 0.3229, 0.1937], ["H", "2a", 0.254, 0.1084, 0.575], ["H", "2a", 0.347, 0.2917, 0.5382], ["H", "2a", 0.354, 0.9841, 0.2496], ["H", "2a", 0.3805, 0.4973, 0.2759], ["H", "2a", 0.3857, 0.7733, 0.4071], ["H", "2a", 0.3954, 0.7277, 0.9974], ["H", "2a", 0.4558, 0.1576, 0.3365], ["O", "2a", 0.0404, 0.5718, 0.5769], ["O", "2a", 0.2314, 0.8722, 0.7066], ["O", "2a", 0.3064, 0.5247, 0.3178], ["O", "2a", 0.429, 0.8854, 0.4341], ["O", "2a", 0.4555, 0.9723, 0.8256], ["N", "2a", 0.2546, 0.2257, 0.5222], ["Cl", "2a", 0.1351, 0.7929, 0.9952], ["Cl", "2a", 0.2915, 0.4408, 0.8698]]}}, "values": {"formation_energy_eV_per_atom": -0.561, "energy_above_hull_meV_per_atom": 214, "cohesive_energy_eV_per_atom": 4.2, "band_gap_eV": 4.93, "gap_is_direct": false, "least_direct_gap_eV": 4.97, "density_g_per_cm3": 1.68, "volume_Å3_per_atom": 9.13, "magnetic_order": "none", "covalent_groups_of_non_metals_per_formula_unit": {"C4H12NO3": 1, "C2HCl2O2": 1}, "dimensions_of_bonding": 0, "is_polar": true, "nearest_neighbours_Å": {"H–O": 0.98, "H–N": 1.04, "C–H": 1.09, "C–O": 1.25, "C–N": 1.5, "C–Cl": 1.78}, "neighbours": {"C1, C2 and C6": "2 H at 1.09 to 1.10 Å (108 to 109° apart), 1 O at 1.42 Å and 1 C at 1.53 Å (O–C–C 112 to 113°)", "C3": "1 N at 1.50 Å and 3 C at 1.53 Å", "C4": "1 H at 1.09 Å, 1 C at 1.54 Å and 2 Cl at 1.78 and 1.79 Å", "C5": "2 O at 1.25 and 1.26 Å (127° apart) and 1 C at 1.54 Å", "H1, H2, H4, H6, H9, H12 and H13": "1 C at 1.09 to 1.10 Å", "H3, H10 and H11": "1 O at 0.98 to 0.99 Å, facing 1 O at 1.63 to 1.67 Å (O–H···O 160 to 174°)", "H5, H7 and H8": "1 N at 1.04 Å, facing 1 O at 1.79 to 1.82 Å (N–H···O 169 to 174°)", "O1, O3 and O4": "1 H at 0.98 to 0.99 Å and 1 C at 1.42 Å", "O2 and O5": "1 C at 1.25 to 1.26 Å", "N": "3 H at 1.04 Å and 1 C at 1.50 Å", "Cl1 and Cl2": "1 C at 1.78 to 1.79 Å"}, "lowest_mixture_of_other_formulas": [{"formula": "(H3O)Cl·3H2O", "space_group": "P2_1", "share_of_atoms": 0.518, "formation_energy_eV_per_atom": -1.045, "structure_is_by_analogy": true}, {"formula": "NH4Cl", "space_group": "P-43m", "share_of_atoms": 0.222, "formation_energy_eV_per_atom": -0.706, "structure_is_from": "the Materials Project"}, {"formula": "C", "share_of_atoms": 0.204}, {"formula": "CO2", "space_group": "Pa-3", "share_of_atoms": 0.056, "formation_energy_eV_per_atom": -1.384, "structure_is_from": "the Materials Project"}], "energy_above_that_mixture_meV_per_atom": 214}, "measured": ["Measured at an unlisted temperature: a = 8.623 Å, b = 6.138 Å, c = 9.898 Å and β = 97.03° (Yu and Qian, Acta Crystallographica E, 2009; COD 2221989). The relaxed volume is 5.2% smaller. In the measured cell, the relaxed fractional coordinates put every atom but H within 0.18 Å of its measured place, and every H within 0.25 Å. A measured place of H is often rough, above all where it was found with X-rays, which hardly see H and put it too near the atom that it is bonded to.", "Measured: volume 9.63 Å³/atom (293 K, diffraction)."], "notes_on_the_results": {"notes": ["DFT reaches this structure both by itself and after a learned potential has taken the relaxation's first steps. No distortion of lower symmetry was looked for, except any that an order of spins or orbitals brings, so the crystal may be unstable against one.", "Its volume ends 5% smaller than in the measured structure from which it began. The calculation leaves out thermal and zero-point expansion.", "The strongest bonds, judged by their lengths, form separate C₄H₁₂O₃N and C₂HO₂Cl₂ groups, and the shortest contact between those is H–O at 1.63 Å. Between atoms other than H it is O–O at 2.60 Å.", "The relaxed crystal is itself among the listed phases, and the Materials Project or the COD lists a sample in its space group.", "No moments survive from a start with parallel spins.", "The band gap is indirect, from Γ to the zone-boundary point k = (0.5, 0, 0). The least direct gap lies at Γ. Here k is in the reciprocal axes of the conventional cell."]}, "run_times": {"relaxation_and_ground_state": ["The learned potential PET-MAD, first guess at the structure, which DFT may not use (54 atoms): 32 s on 4 vCPUs (AMD EPYC).", "r²SCAN+rVV10 single point, 2 runs (54 atoms, 18 k-points, spin-polarised): 11 to 19 s each on 16 vCPUs.", "r²SCAN+rVV10 relaxation, 4 runs (54 atoms): from 12 s (80 k-points, 2 steps) to 58 s (18 k-points, 13 steps) on 16 vCPUs, summing to 2.0 min.", "r²SCAN+rVV10 single point with band energies, 2 runs (54 atoms, 24 k-points): 25 s (bands at 73 k-points) and 42 s (bands at 49 k-points) on 16 vCPUs (Intel Xeon).", "Together these used 61 vCPU-minutes."]}}